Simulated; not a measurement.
{"material": "amorphous As₃₅Sb₆Te₅₉", "family": "selector and phase-change alloys", "design": {"base": "Te", "second": "Sb", "second_percent": 6, "third": "As", "third_percent": 35, "fourth": null, "fourth_percent": 0}, "nominal_atomic_percent": {"As": 35.0, "Sb": 6.0, "Te": 59.0}, "method": "One cell of this glass, which learned potentials quenched from the melt and DFT then relaxed. One cell's values scatter about the glass's. The melts were cooled under a load, which was chosen to bring six trial glasses near their measured densities. So fast a quench leaves more disorder than a real glass has, and the composition may really crystallise or unmix. VASP then calculated the cells in r²SCAN+rVV10 at one k-point, without spin. A cell counts as relaxed if no force is over 0.15 eV/Å. A learned potential proposes how the ions follow a strain or a field, and directions in which it slides are pinned. That can leave one cell's modulus a fifth too high. The moduli are Voigt's averages, an upper bound. Neighbours are counted within 0.4 Å of the sum of their covalent radii but not across four-membered rings, and their means are over the atoms. The mean bond length averages each kind of bond's median. The formation energy is from the elements' crystals and molecules, whose runs had their own cutoff and k-meshes, with no correction. The electrons' responses are plain r²SCAN's. The spectrum is of independent electrons on a finer mesh, with the empty bands raised by HSE06's shift. Tauc's line is fitted where α is 100,000 to 400,000 per cm. The index is at 1550 nm, from that spectrum alone. The index leaves out the defects' absorption, below the Tauc gap or under 0.25 eV in r²SCAN. A nearly gapless cell's index can be a fifth from the others'.", "check_against_measurements": {"summary": "Against measurements on chalcogenide films and glasses, this method's mean error, and its root-mean-square error in a change, were: density 3% low and 4% (32 cases, and 1 with no value); Young's modulus 14% low and 20% (32 cases); index 7% high and 11% (18 cases); dielectric constant κ 4% high and 24% (8 cases, and 2 with no value); Tauc gap 22% low and 29% (27 cases). Over amorphous materials of all sorts, they were 1% high and 2% for 50 bond lengths, and 1% high and 13% for 53 coordination numbers. Between like materials the Tauc gap did no better than predicting no change. There were too few cases to judge dielectric constant κ. No formation energy or thermal conductivity was compared.", "properties": {"density": {"bar": "met", "least_change_taken_as_resolved": "10%"}, "Young's modulus": {"bar": "missed, with an error in a change of 20%, against a bar of 13% and 44% for predicting no change", "least_change_taken_as_resolved": "22%"}, "refractive index": {"bar": "missed, with an error in a change of 11%, against a bar of 3.5% and 22% for predicting no change", "least_change_taken_as_resolved": "13%"}, "mean bond length": {"bar": "missed, with an error in a change of 2.7% among films, against a bar of 2% and 22% for predicting no change", "least_change_taken_as_resolved": "4%"}, "mean coordination number": {"bar": "missed, with an error in a change of 13% (15% among films), against a bar of 10% and 69% for predicting no change", "least_change_taken_as_resolved": "17%"}}, "failed": {"Tauc gap, between like materials": "an error in a change of 29%, against a bar of 9% and 24% for predicting no change"}}, "atoms_in_the_cell": {"As": 36, "Sb": 6, "Te": 60}, "density_g_per_cm3": 5.465, "youngs_modulus_gpa": 16.586, "mean_coordination": 2.471, "mean_bond_length_angstrom": 2.691, "formation_energy_ev_per_atom": 0.104, "refractive_index": 4.683, "tauc_gap_ev": 0.596, "bulk_modulus_gpa": 16.035, "shear_modulus_gpa": 6.247, "hse06_gap_between_levels_at_gamma_ev": 0.367, "failures": ["It gave no response to a field. Its gap in r²SCAN is under 0.25 eV, which is too narrow for a finite field."], "structure_from_the_learned_potential": {"cubic_cell_side_angstrom": 14.842, "positions_angstrom": {"As": [[3.575, 2.877, 5.29], [12.859, 3.857, 1.757], [14.835, 10.283, 8.57], [6.846, 13.729, 12.384], [9.845, 13.28, 6.792], [4.582, 2.267, 7.738], [5.346, 12.779, 0.824], [3.327, 10.489, 0.247], [7.34, 10.202, 5.392], [10.901, 6.772, 12.104], [3.478, 0.706, 11.538], [12.745, 14.331, 14.143], [1.786, 9.068, 1.605], [12.571, 8.211, 5.462], [13.085, 11.869, 13.969], [8.531, 8.065, 5.941], [0.763, 13.876, 9.603], [7.035, 1.344, 12.606], [13.194, 5.8, 4.852], [0.881, 1.582, 2.592], [6.089, 9.427, 3.382], [14.005, 14.506, 7.818], [3.174, 0.218, 7.616], [3.677, 11.064, 6.556], [10.406, 8.142, 4.231], [2.093, 0.903, 5.48], [5.623, 9.593, 7.035], [14.769, 0.785, 11.124], [0.398, 8.528, 14.411], [14.321, 11.94, 10.381], [4.766, 1.309, 13.531], [8.509, 8.693, 10.676], [12.535, 14.696, 11.69], [9.707, 7.699, 14.15], [10.34, 0.039, 3.427], [6.587, 11.082, 8.765]], "Sb": [[8.782, 4.302, 9.006], [3.166, 7.324, 8.476], [6.259, 4.721, 6.178], [12.89, 12.064, 4.842], [4.913, 4.746, 10.918], [4.908, 1.704, 1.828]], "Te": [[11.833, 8.487, 0.826], [11.56, 2.314, 11.838], [2.945, 3.862, 9.013], [2.95, 10.266, 9.002], [12.24, 9.205, 11.671], [11.17, 11.202, 0.82], [2.54, 3.641, 2.699], [5.151, 8.581, 0.085], [1.446, 6.111, 14.24], [14.71, 8.328, 10.424], [9.174, 2.369, 2.988], [13.802, 13.771, 2.634], [10.103, 2.278, 0.286], [10.581, 5.536, 4.42], [7.108, 14.605, 1.436], [7.118, 11.067, 14.618], [0.351, 12.732, 6.309], [3.888, 3.761, 13.463], [8.362, 0.001, 8.422], [14.647, 2.535, 0.332], [13.3, 2.733, 4.082], [9.023, 10.172, 8.404], [14.725, 5.28, 12.02], [8.824, 13.231, 10.738], [0.397, 6.795, 7.871], [6.716, 5.086, 0.343], [6.418, 2.023, 10.13], [14.092, 9.662, 3.904], [14.139, 6.151, 2.394], [12.82, 4.477, 8.482], [2.862, 14.623, 1.747], [12.494, 5.394, 13.634], [8.922, 4.568, 12.05], [6.688, 6.291, 8.539], [8.519, 2.94, 6.37], [12.236, 10.174, 7.614], [5.671, 1.501, 4.52], [8.45, 13.425, 4.524], [5.002, 13.37, 6.758], [4.66, 11.649, 3.126], [11.208, 2.189, 9.056], [3.436, 6.987, 1.708], [3.708, 7.045, 5.402], [3.125, 6.962, 11.36], [9.599, 10.224, 12.509], [9.376, 5.51, 0.998], [10.135, 14.325, 14.636], [4.572, 13.2, 11.139], [11.971, 12.446, 9.296], [1.439, 14.828, 13.108], [0.324, 2.039, 7.01], [1.47, 5.482, 5.513], [6.032, 9.562, 10.859], [10.758, 6.357, 8.444], [1.798, 10.224, 12.925], [7.321, 6.401, 4.163], [8.288, 9.931, 2.013], [7.157, 6.617, 12.628], [11.448, 0.381, 5.802], [0.244, 12.074, 0.865]]}}, "structure_relaxed_by_dft": {"cubic_cell_side_angstrom": 14.99, "positions_angstrom": {"As": [[3.552, 2.991, 5.346], [13.099, 3.733, 1.63], [14.817, 10.426, 8.693], [6.791, 13.52, 12.323], [9.932, 13.409, 6.586], [4.656, 2.329, 8.07], [5.356, 13.007, 0.906], [3.173, 10.568, 0.305], [7.546, 10.485, 5.577], [11.015, 6.981, 12.377], [3.394, 0.486, 11.552], [12.736, 14.491, 14.187], [1.417, 9.056, 1.31], [12.95, 8.359, 5.545], [13.114, 12.02, 14.09], [8.751, 8.299, 6.005], [0.649, 14.128, 9.603], [6.897, 0.967, 12.61], [13.48, 6.004, 4.707], [0.857, 1.413, 2.713], [6.203, 9.801, 3.551], [14.158, 14.637, 7.703], [3.319, 0.256, 7.909], [3.901, 11.349, 6.813], [10.698, 8.434, 4.359], [2.315, 0.841, 5.667], [5.741, 9.656, 7.035], [14.7, 0.896, 11.089], [0.33, 8.482, 14.057], [14.374, 12.164, 10.473], [4.669, 1.048, 13.575], [8.222, 8.675, 11.441], [12.59, 14.701, 11.694], [10.076, 7.841, 14.58], [10.365, 0.122, 3.314], [6.889, 10.85, 8.884]], "Sb": [[8.99, 4.412, 8.889], [3.156, 7.511, 8.587], [6.365, 4.861, 5.929], [13.153, 12.168, 4.839], [5.188, 4.578, 11.052], [4.815, 1.821, 1.836]], "Te": [[12.161, 8.809, 1.082], [10.979, 1.793, 11.588], [2.909, 3.833, 9.22], [2.936, 10.41, 9.131], [11.981, 9.387, 11.728], [11.328, 11.508, 0.941], [2.495, 3.602, 2.973], [5.067, 8.753, 0.635], [1.631, 6.077, 13.771], [14.718, 8.514, 10.542], [9.342, 2.553, 2.721], [13.961, 13.924, 2.545], [10.567, 2.239, 0.202], [10.765, 5.842, 4.509], [7.127, 14.89, 1.351], [7.035, 11.145, 14.892], [0.453, 12.856, 6.314], [4.139, 3.597, 13.527], [8.623, 14.933, 8.307], [0.081, 2.498, 0.403], [13.493, 2.73, 4.03], [9.123, 9.472, 9.073], [14.858, 4.982, 11.762], [8.759, 13.225, 10.59], [0.428, 6.9, 8.1], [7.401, 5.149, 0.91], [6.502, 2.004, 10.133], [14.43, 9.804, 3.938], [14.039, 6.253, 2.141], [13.065, 4.378, 8.635], [2.882, 14.76, 1.742], [12.794, 5.356, 13.526], [8.208, 4.762, 12.005], [6.859, 6.236, 8.353], [8.584, 3.131, 6.321], [12.259, 10.456, 7.656], [5.673, 1.582, 4.475], [8.437, 13.735, 4.402], [5.295, 13.517, 7.465], [4.892, 12.132, 3.336], [11.406, 2.092, 8.875], [3.076, 7.018, 1.721], [3.652, 7.426, 5.771], [3.629, 7.05, 12.066], [9.544, 10.449, 12.888], [10.155, 5.633, 1.155], [10.12, 14.519, 14.584], [4.332, 13.017, 11.529], [11.983, 12.642, 9.474], [1.266, 14.952, 12.999], [0.301, 1.963, 6.916], [1.441, 5.667, 5.624], [5.768, 9.627, 10.958], [11.071, 6.334, 8.409], [1.896, 10.254, 12.96], [7.51, 6.821, 4.156], [8.388, 10.109, 2.092], [7.215, 6.766, 13.651], [11.594, 0.298, 5.628], [0.231, 12.301, 0.702]]}}, "run_times": ["melt and quench on a learned NEP in LAMMPS, and an anneal on PET-MAD-S 1.6, 6 runs (98 to 102 atoms): 1,138 to 1,209 s each on 4 vCPUs (AMD EPYC).", "r²SCAN+rVV10 relaxation in VASP, 6 runs (98 to 102 atoms): 1,465 to 2,912 s each on 16 vCPUs (AMD EPYC, Intel Xeon).", "r²SCAN response to a field in VASP, with no result, 3 runs: 80 to 17,025 s each on 16 vCPUs (AMD EPYC, Intel Xeon).", "r²SCAN+rVV10 elastic constants in VASP, 6 runs (98 to 102 atoms): 906 to 1,955 s each on 16 vCPUs (AMD EPYC, Intel Xeon).", "HSE06 levels in VASP, 4 runs (98 to 102 atoms): 209 to 349 s each on 16 vCPUs (AMD EPYC, Intel Xeon).", "r²SCAN optical spectrum in VASP, 4 runs (98 to 102 atoms): 495 to 674 s each on 16 vCPUs (AMD EPYC, Intel Xeon).", "r²SCAN response to a field in VASP (98 atoms): 4,490 s on 16 vCPUs (AMD EPYC)."]}